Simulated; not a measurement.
{"material": "amorphous Si₆₀B₄₀ oxide", "family": "silicate glasses and oxynitrides", "design": {"base": "Si", "second": "B", "second_percent": 40, "third": null, "third_percent": 0, "fourth": null, "fourth_percent": 0, "nitrogen": 0}, "nominal_atomic_percent": {"B": 14.29, "O": 64.29, "Si": 21.43}, "method": "One cell of this glass, which learned potentials quenched from the melt and DFT then relaxed. One cell's values scatter about the glass's. Springs kept the hot anions from pairing. So fast a quench leaves more disorder than a real glass has, and the composition may really crystallise or unmix. VASP then calculated the cells in r²SCAN+rVV10 at one k-point, without spin. A cell counts as relaxed if no force is over 0.15 eV/Å. A learned potential proposes how the ions follow a strain or a field, and directions in which it slides are pinned. That can leave one cell's modulus a fifth too high. The moduli are Voigt's averages, an upper bound. Neighbours are counted within 1.32 times the cation's usual distance to its three nearest anions, and their means are over the cations. The mean bond length averages each kind of bond's median. The formation energy is from the elements' crystals and molecules, whose runs had their own cutoff and k-meshes, with no correction. The electrons' responses are plain r²SCAN's. The spectrum is of independent electrons on a finer mesh, with the empty bands raised by HSE06's shift. Tauc's line is fitted where α is 30,000 to 200,000 per cm, and no gap is given where it ends well below the cells' lowest transitions. The index is at 633 nm, from ε∞ in a finite field, with that spectrum's dispersion.", "check_against_measurements": {"summary": "Against measurements on dense films and bulk glasses of oxides and oxynitrides, this method's mean error, and its root-mean-square error in a change, were: density 1% low and 5% (45 cases); Young's modulus 18% low and 21% (29 cases); index 1% high and 3% (34 cases); dielectric constant κ 3% low and 37% (76 cases); Tauc gap 13% low and 23% (31 cases, and 1 with no value). Over amorphous materials of all sorts, they were 1% high and 2% for 50 bond lengths, and 1% high and 13% for 53 coordination numbers. No formation energy or thermal conductivity was compared.", "properties": {"density": {"bar": "met", "least_change_taken_as_resolved": "12%"}, "Young's modulus": {"bar": "missed, with an error in a change of 21% (23% among films), against a bar of 11% and 64% for predicting no change", "least_change_taken_as_resolved": "26%"}, "refractive index": {"bar": "missed, with an error in a change of 4.1% among films, against a bar of 3.5% and 19% for predicting no change", "least_change_taken_as_resolved": "7%"}, "dielectric constant κ": {"bar": "missed, with an error in a change of 37% (45% among films), against a bar of 15% and 90% for predicting no change", "least_change_taken_as_resolved": "45%"}, "Tauc gap": {"bar": "missed, with an error in a change of 23%, against a bar of 9% and 39% for predicting no change", "least_change_taken_as_resolved": "26%"}, "mean bond length": {"bar": "missed, with an error in a change of 2.7% among films, against a bar of 2% and 22% for predicting no change", "least_change_taken_as_resolved": "4%"}, "mean coordination number": {"bar": "missed, with an error in a change of 13% (15% among films), against a bar of 10% and 69% for predicting no change", "least_change_taken_as_resolved": "17%"}}}, "atoms_in_the_cell": {"B": 14, "O": 63, "Si": 21}, "density_g_per_cm3": 2.172, "youngs_modulus_gpa": 44.864, "mean_coordination": 3.6, "mean_bond_length_angstrom": 1.535, "formation_energy_ev_per_atom": -2.823, "static_dielectric_constant": 3.8, "refractive_index": 1.477, "tauc_gap_ev": 8.421, "bulk_modulus_gpa": 27.091, "shear_modulus_gpa": 18.327, "electronic_dielectric_constant": 2.159, "hse06_gap_between_levels_at_gamma_ev": 7.381, "failures": [], "structure_from_the_learned_potential": {"cubic_cell_side_angstrom": 11.0, "positions_angstrom": {"B": [[2.804, 3.105, 9.979], [6.137, 10.625, 7.066], [8.346, 10.297, 1.088], [0.258, 8.754, 0.413], [5.694, 3.757, 6.054], [4.838, 1.722, 3.26], [9.053, 8.724, 10.519], [2.209, 5.261, 8.835], [4.83, 9.272, 10.09], [9.742, 4.717, 5.024], [10.427, 10.61, 7.102], [8.218, 1.411, 10.827], [1.13, 6.864, 10.288], [6.262, 7.173, 2.888]], "O": [[9.459, 3.391, 4.858], [5.693, 6.031, 3.419], [0.494, 0.314, 6.615], [10.158, 8.415, 4.167], [2.903, 0.278, 0.688], [6.944, 3.766, 5.501], [10.373, 9.059, 10.43], [5.229, 1.504, 0.093], [8.139, 7.771, 5.859], [1.706, 0.155, 3.031], [8.476, 8.045, 9.503], [8.455, 10.215, 4.89], [4.127, 8.531, 10.983], [7.758, 1.543, 4.281], [4.378, 10.492, 9.653], [6.698, 6.929, 7.938], [5.566, 8.059, 2.138], [10.975, 4.113, 0.317], [9.6, 0.138, 8.056], [0.711, 2.386, 2.072], [2.866, 1.428, 6.472], [8.34, 8.996, 0.681], [10.141, 0.694, 3.396], [8.259, 1.881, 9.545], [2.234, 6.219, 9.808], [5.12, 0.155, 6.331], [1.506, 5.462, 7.681], [1.26, 7.222, 3.256], [8.462, 2.131, 6.872], [5.243, 2.737, 6.861], [7.651, 2.108, 0.856], [5.43, 7.286, 5.618], [4.379, 0.522, 2.801], [7.969, 10.669, 2.34], [1.328, 7.969, 0.065], [6.642, 6.461, 10.617], [7.896, 5.216, 1.765], [8.716, 0.175, 0.092], [10.858, 6.381, 10.108], [3.25, 9.216, 2.347], [2.816, 4.057, 9.013], [5.539, 2.59, 2.465], [6.0, 8.826, 9.598], [4.855, 4.779, 5.781], [2.467, 3.349, 0.29], [1.046, 2.027, 4.659], [0.087, 9.113, 1.728], [6.389, 9.315, 6.925], [4.568, 2.083, 4.538], [10.526, 5.131, 6.06], [0.809, 2.943, 7.032], [8.617, 4.841, 10.335], [3.256, 6.051, 4.289], [10.182, 9.348, 6.627], [1.691, 4.781, 2.374], [7.591, 7.403, 3.084], [9.205, 5.603, 4.158], [3.159, 1.849, 9.578], [6.108, 4.046, 0.28], [9.956, 6.835, 2.056], [6.894, 0.362, 7.928], [3.353, 6.667, 1.717], [10.402, 4.257, 8.648]], "Si": [[3.048, 10.801, 2.23], [4.411, 1.576, 6.081], [6.097, 2.563, 0.942], [4.066, 8.095, 1.522], [1.216, 3.686, 1.27], [7.318, 5.127, 0.248], [0.299, 4.434, 7.308], [8.308, 1.108, 8.111], [6.661, 7.795, 6.55], [3.905, 0.771, 10.518], [8.605, 0.286, 3.689], [1.296, 1.662, 6.21], [8.649, 6.215, 2.783], [4.805, 6.034, 4.777], [10.206, 4.89, 10.117], [6.938, 7.526, 9.431], [2.396, 6.144, 2.914], [9.232, 8.883, 5.399], [10.894, 7.925, 2.833], [8.124, 2.665, 5.393], [0.621, 1.323, 3.279]]}}, "structure_relaxed_by_dft": {"cubic_cell_side_angstrom": 11.018, "positions_angstrom": {"B": [[2.809, 3.109, 9.993], [6.142, 10.631, 7.087], [8.364, 10.312, 1.101], [0.257, 8.779, 0.419], [5.696, 3.763, 6.071], [4.849, 1.726, 3.276], [9.067, 8.743, 10.534], [2.215, 5.278, 8.844], [4.848, 9.288, 10.095], [9.748, 4.726, 5.038], [10.444, 10.629, 7.124], [8.233, 1.414, 10.852], [1.136, 6.887, 10.309], [6.278, 7.178, 2.887]], "O": [[9.465, 3.396, 4.884], [5.712, 6.03, 3.419], [0.486, 0.332, 6.643], [10.184, 8.421, 4.178], [2.924, 0.277, 0.683], [6.956, 3.765, 5.535], [10.39, 9.08, 10.448], [5.249, 1.506, 0.103], [8.16, 7.782, 5.86], [1.698, 0.16, 3.013], [8.489, 8.062, 9.515], [8.488, 10.232, 4.903], [4.153, 8.555, 11.001], [7.764, 1.542, 4.294], [4.405, 10.517, 9.665], [6.721, 6.937, 7.936], [5.571, 8.064, 2.146], [10.981, 4.116, 0.321], [9.608, 0.125, 8.081], [0.694, 2.399, 2.086], [2.863, 1.443, 6.48], [8.349, 9.014, 0.678], [10.149, 0.695, 3.399], [8.262, 1.876, 9.564], [2.235, 6.248, 9.808], [5.121, 0.165, 6.37], [1.514, 5.47, 7.683], [1.259, 7.226, 3.245], [8.467, 2.102, 6.882], [5.239, 2.75, 6.888], [7.667, 2.114, 0.869], [5.452, 7.282, 5.618], [4.367, 0.536, 2.814], [7.981, 10.68, 2.354], [1.332, 7.995, 0.072], [6.657, 6.472, 10.62], [7.905, 5.234, 1.757], [8.737, 0.18, 0.107], [10.88, 6.392, 10.156], [3.263, 9.236, 2.348], [2.818, 4.071, 9.037], [5.553, 2.593, 2.474], [6.008, 8.829, 9.586], [4.858, 4.777, 5.765], [2.449, 3.332, 0.287], [1.037, 2.018, 4.667], [0.078, 9.133, 1.738], [6.39, 9.323, 6.91], [4.599, 2.079, 4.563], [10.524, 5.148, 6.081], [0.797, 2.96, 7.032], [8.629, 4.848, 10.349], [3.27, 6.065, 4.271], [10.205, 9.366, 6.633], [1.703, 4.786, 2.363], [7.607, 7.409, 3.089], [9.224, 5.599, 4.149], [3.188, 1.857, 9.591], [6.122, 4.05, 0.279], [9.971, 6.85, 2.055], [6.908, 0.332, 7.962], [3.354, 6.686, 1.701], [10.432, 4.279, 8.67]], "Si": [[3.05, 10.822, 2.229], [4.413, 1.584, 6.107], [6.111, 2.571, 0.951], [4.075, 8.113, 1.519], [1.207, 3.688, 1.269], [7.327, 5.139, 0.241], [0.295, 4.452, 7.319], [8.315, 1.093, 8.133], [6.679, 7.804, 6.548], [3.928, 0.776, 10.531], [8.614, 0.287, 3.701], [1.289, 1.671, 6.223], [8.667, 6.222, 2.781], [4.816, 6.039, 4.771], [10.22, 4.904, 10.14], [6.952, 7.535, 9.432], [2.402, 6.154, 2.899], [9.257, 8.894, 5.409], [10.909, 7.938, 2.836], [8.131, 2.662, 5.41], [0.612, 1.324, 3.282]]}}, "run_times": ["melt and quench on the learned potential PET-MAD-S 1.6 (with VASP's single points, to correct its pressure), 4 runs (98 atoms): 6,847 to 7,522 s each on 4 vCPUs (AMD EPYC).", "r²SCAN+rVV10 relaxation in VASP, 6 runs (98 atoms): 209 to 613 s each on 16 vCPUs (AMD EPYC, Intel Xeon).", "r²SCAN response to a field in VASP, 4 runs (98 atoms): 693 to 1,427 s each on 16 vCPUs (AMD EPYC, Intel Xeon).", "r²SCAN response to a field in VASP (again, by damped steps, as the Born charges had missed their sum rule), 3 runs (98 atoms): 842 to 2,381 s each on 16 vCPUs (AMD EPYC, Intel Xeon).", "r²SCAN+rVV10 force constants in VASP, 4 runs (98 atoms): 321 to 613 s each on 16 vCPUs (AMD EPYC, Intel Xeon).", "r²SCAN+rVV10 elastic constants in VASP, 5 runs (98 atoms): 634 to 818 s each on 16 vCPUs (AMD EPYC, Intel Xeon).", "HSE06 levels in VASP, 4 runs (98 atoms): 84 to 139 s each on 16 vCPUs (AMD EPYC, Intel Xeon).", "r²SCAN optical spectrum in VASP, 4 runs (98 atoms): 345 to 587 s each on 16 vCPUs (AMD EPYC, Intel Xeon).", "melt and quench on the learned potential PET-MAD-S 1.6, 2 runs (98 atoms): 8,345 to 8,552 s each on 4 vCPUs (AMD EPYC).", "r²SCAN+rVV10 elastic constants in VASP, with no result: 1,055 s on 16 vCPUs (AMD EPYC)."]}